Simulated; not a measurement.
{"formula": "PtTe2", "space_group": "P-3m1", "property": "dilute substitutional solute", "of": {"solute": "Ir"}, "method": {"name": "r²SCAN+rVV10 supercell, relaxed in a fixed cell and corrected for its strain", "program": "dft", "known_error": "In pure non-magnetic metals, plain r²SCAN missed 22 measured heats of solution by 0.13 eV on average and up to 0.5, 32 changes of volume by 0.6 Å³ and up to 3.8, with transition metals' the worst, and 18 bindings with a vacancy by 0.07 eV and up to 0.2, and all three heats at saturation were 0.3 to 0.7 eV too high; no compound was checked."}, "notes": ["One atom of Ir took the place of one of Pt or Te in a supercell of 54 atoms that repeats every 12.1 Å, and the atoms were relaxed in the fixed cell. Each of two unlike sites was calculated.", "The values leave out spin–orbit coupling."], "structure": {"cell": {"a": 4.041, "c": 5.301}, "sites": [["Pt", "1a", 0, 0, 0], ["Te", "2d", "1/3", "2/3", 0.2569]], "relaxed_in": "r²SCAN+rVV10", "starting_structure": "a measured one from the Crystallography Open Database"}, "values": {"replaces": "Pt", "heat_of_solution_from_its_element_eV": -1.25, "chemical_potential_of_the_replaced_atom_for_that_heat_from_its_element_eV": -1.28, "heat_of_solution_at_saturation_eV": -0.01, "change_of_volume_Å3_per_solute_atom": 0.2}, "ground_state": {"method": "r²SCAN+rVV10", "program": "dft", "energy_above_hull_meV_per_atom": 0, "magnetic_order": "none"}, "notes_on_the_results": {"notes": ["Its heat of solution on Pt is −1.25 eV, counted from fcc Ir (space group Fm-3m), so dissolving it gives off heat. That is for the growth of the host that favours the solute most, with a chemical potential, counted from the element at 0 K, of −1.28 eV for Pt, in equilibrium with elemental Te. The heat would be 1.67 eV on Te, in the growth that favours each. So those differences needn't be site preferences. The Ir prefers the site of Pt to that of Te by 3.41 eV where the host is grown poorest in Pt, and the site of Pt to that of Te by 1.96 eV where it is poorest in Te. At saturation the heat on Pt is −0.01 eV, with chemical potentials, counted from the elements at 0 K, of −0.27 eV for Ir and −0.31 eV for Pt, in equilibrium with solid Pt₃IrTe₈ (structure by analogy). That heat depends on how stable solid Pt₃IrTe₈ really is, for which only a predicted structure was used. With little or no cost even then, it may dissolve far beyond the dilute limit, or form a compound that isn't listed.", "With the Ir on Pt, relaxing moves the nearest atoms: 6 Te by 0.04 Å inwards. The Ir stays on the site, and as nearest neighbours has 6 Te at 2.66 Å. By the cell's stress and the host's bulk modulus, each atom of Ir would hardly change the crystal's volume, by 0.2 Å³. The Ir has next to no moment.", "On Te the Ir would change the volume by −7.9 Å³, ends 0.53 Å off the site, and has 3 Te at 2.63 Å and 3 Pt at 2.86 Å.", "No site between the atoms was calculated. Each cell was relaxed again after the Ir had been pushed 0.3 Å off its place, so that no symmetry could hold it. That gained no more than 0.02 eV. A lower form may still have been missed. Zero-point motion and the entropy of vibrations are left out."]}, "run_times": {"this_property": ["Choice of a supercell: 4 s on 16 vCPUs (AMD EPYC).", "r²SCAN+rVV10 single point, 3 runs (3 atoms, 2,250 k-points): 11 to 14 s each on 4 vCPUs (AMD EPYC), summing to 38 s.", "r²SCAN+rVV10 single point, 4 runs (54 atoms): from 46 s (16 k-points, spin-polarised) to 2.9 min (5×5×5 k-mesh) on 16 vCPUs (AMD EPYC), summing to 6.5 min.", "r²SCAN+rVV10 relaxation in a fixed cell, 6 runs (54 atoms, 16 k-points): from 31 s (4 steps) to 2.9 min (7 steps) on 16 vCPUs (AMD EPYC), summing to 8.4 min.", "Together these used 4.0 vCPU-hours.", "Its runs, timed or not, include those on the perfect crystal, but not any shared ones behind its elements' energies and its competing phases."]}}